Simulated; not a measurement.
{"formula": "CuTi2(PO4)3", "space_group": "R-3c", "property": "large polarons", "method": {"name": "r²SCAN, by Fröhlich's model and Feynman's solution of it, from the band masses, the Born charges and the vibrations at Γ", "program": "dft", "known_error": "In our tests on six simple semiconductors and halides, the electrons' coupling lay within 20% of the value that follows from measurements in five (listed by Devreese, arXiv:cond-mat/0004497) and was half of it in CuCl (whose measured phonon we took from memory), and holes, edges of d or f bands and compounds of Pb, Bi or Po weren't tested."}, "notes": ["The remaining notes are on the crystal's structure and ground state.", "r²SCAN binds monovalent Cu in oxides too weakly against divalent Cu and the metal, by about 0.1 eV for each Cu atom in our test against measurement. So it makes Cu₂O unstable against CuO and Cu, though the real one is stable.", "r²SCAN puts Cu's and Ag's filled d levels too high, so such a compound's gap is typically 0.8 to 1.5 eV too narrow, and can close."], "values": {"electron_frohlich_coupling": null, "electron_polaron_binding_meV": null, "electron_polaron_mass_m_e": null, "hole_frohlich_coupling": null, "hole_polaron_binding_meV": null, "hole_polaron_mass_m_e": null, "mean_longitudinal_polar_phonon_meV": null}, "structure": {"cell": {"a": 8.572, "c": 20.879}, "sites": [["Cu", "6b", 0, 0, 0], ["Ti", "12c", 0, 0, 0.1407], ["P", "18e", 0.2891, 0, 0.25], ["O", "36f", 0.0026, 0.1885, 0.19], ["O", "36f", 0.024, 0.1892, 0.9194]], "relaxed_in": "r²SCAN", "starting_structure": "a calculated one from the Materials Project"}, "ground_state": {"method": "r²SCAN", "program": "dft", "energy_above_hull_meV_per_atom": 13, "magnetic_order": "none"}, "notes_on_the_results": {"notes": ["A vibration at Γ is imaginary, at 67i cm⁻¹, so the crystal would distort. That vibration's kinetic energy is 90% Cu. The model can't be solved with that vibration. ε∞, which doesn't depend on the vibrations, is 4.70."]}, "run_times": {"this_property": ["r²SCAN DFPT Γ-point phonons, permittivity and Born charges with their ground state (36 atoms, 108 k-points, further k-points of its own for the field's response): 5.8 min on 16 vCPUs (Intel Xeon).", "r²SCAN single point with band energies, 2 runs (36 atoms, 4×4×4 k-mesh): 23 s (bands at 196 k-points) and 42 s (bands at 56 k-points) on 16 vCPUs.", "Together these used 1.8 vCPU-hours."]}}